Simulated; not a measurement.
{"formula": "NiWO4", "space_group": "P2/c", "property": "the phonon spectrum, its stability, and the vibrational entropy and zero-point energy", "method": {"name": "harmonic phonons, starting from the crystal as relaxed in r²SCAN+U (U = 2.4 eV on Ni and 3 eV on W)", "program": "dft", "settings": {"functional": "r2SCAN+U"}, "run_in": "r²SCAN+U", "as_run": ["Harmonic phonons with r²SCAN+U, by frozen waves at 8 distinct wavevectors, interpolated by phonopy from a superlattice that is at least 9 Å across. The LO–TO splitting is from Born charges and ε∞ found by perturbation theory with PBEsol+U, on the crystal as relaxed in that."], "by_quantity": ["standard entropy: r²SCAN+U, harmonic, at 298 K", "heat capacity: r²SCAN+U, harmonic, at constant volume, at 298 K", "highest phonon at Γ without LO–TO splitting: r²SCAN+U, harmonic"], "in_general": "Force constants come from frozen waves, after relaxing the crystal again if the functional is another, and the LO–TO splitting from Born charges. Anharmonicity is left out, so a structure that heat keeps stable can have imaginary modes. Soft modes depend strongly on the cell, and therefore on the functional. Nine in ten simple crystals' entropies lie within 6% of measured ones (76 tests; CRC Handbook; Robie and Hemingway, 1995). The DFT code gives the forces and Born charges. Our own scripts find the force constants and frequencies at the calculated wavevectors. phonopy interpolates between them, and the scripts sum over its modes."}, "notes": ["Dispersion: every mode's frequency in cm⁻¹ along three lines from Γ, in the reciprocal axes of the conventional cell, up to the wave that doubles the primitive cell. A point with * is interpolated. At ζ = 0 the modes have the field of a long wave along that line. On a superlattice under 10 Å across, a low mode with * can be off by half or more, as one was in HfVGe."], "values": {"has_no_imaginary_phonon_by_r²SCAN+U": true, "lowest_optical_phonon_at_Γ_(negative_if_imaginary)_by_r²SCAN+U_in_cm⁻¹": 99, "highest_phonon_at_Γ_without_the_LO_shift_by_r²SCAN+U_in_cm⁻¹": 893, "lowest_phonon_among_the_waves_that_double_the_cell_(negative_if_imaginary)_by_r²SCAN+U_in_cm⁻¹": 46, "most_imaginary_phonon_(negative_or_0_if_there_is_none)_by_r²SCAN+U_in_cm⁻¹": 0, "top_of_the_phonon_spectrum_by_r²SCAN+U_in_cm⁻¹": 904, "mean_phonon_frequency_by_r²SCAN+U_in_cm⁻¹": 394, "ratio_of_the_lowest_phonon_gap's_upper_edge_to_its_lower_(1_if_there_is_no_gap)_by_r²SCAN+U": 1, "zero-point_energy_by_r²SCAN+U_in_meV_per_atom": 73.2, "vibrational_entropy_at_298_K_by_r²SCAN+U_in_J/(K·mol_of_atoms)": 17.7, "harmonic_heat_capacity_at_298_K_by_r²SCAN+U_in_J/(K·mol_of_atoms)": 18.3}, "structure": {"cell": {"a": 4.611, "b": 5.674, "c": 4.918, "beta": 89.97}, "sites": [["Ni", "2e", 0, 0.1581, 0.25], ["W", "2f", 0.5, 0.6799, 0.25], ["O", "4g", 0.2421, 0.1227, 0.5967], ["O", "4g", 0.2809, 0.392, 0.068]], "relaxed_in": "r²SCAN+U (U = 2.4 eV on Ni and 3 eV on W)", "starting_structure": "a measured one from the Crystallography Open Database"}, "notes_on_the_results": {"notes": ["Harmonic phonons with r²SCAN+U, by frozen waves at 8 distinct wavevectors, interpolated by phonopy from a superlattice that is at least 9 Å across. The LO–TO splitting is from Born charges and ε∞ found by perturbation theory with PBEsol+U, on the crystal as relaxed in that.", "Stability: no mode is imaginary at the wavevectors that were calculated, and the interpolation finds none between them, though it can miss a weak instability to a uniform strain.", "At Γ the optical modes are at 99, 151, 176, 184, 202, 217, 219, 225, 229, 263, 277, 294, 312, 312, 330, 333, 353, 372, 388, 424, 448, 458, 510, 512, 551, 551, 665, 670, 699, 741, 771, 860 and 893 cm⁻¹. That is without the field of a longitudinal wave, with which the highest is 898 cm⁻¹. The whole spectrum's top is 904 cm⁻¹.", "On the zone's boundary, where a wave doubles the cell, the lowest mode at each point is 46 cm⁻¹ at q = (0, 1/2, 0), 82 cm⁻¹ at q = (1/2, 0, 0), 92 cm⁻¹ at q = (0, 0, 1/2), 97 cm⁻¹ at q = (1/2, 1/2, 0), 99 cm⁻¹ at q = (1/2, 0, 1/2), 100 cm⁻¹ at q = (0, 1/2, 1/2) and 104 cm⁻¹ at q = (1/2, 1/2, 1/2). The softest has 75% of its kinetic energy on W and 17% on Ni, and moves the atoms mostly along a. W moves furthest. Here q is in the reciprocal axes of the conventional cell.", "The spectrum has no gap wider than 6 cm⁻¹.", "The mean frequency is 394 cm⁻¹. By element it is 216 for Ni, 197 for W and 487 for O. At 298 K the root-mean-square displacement along one axis, averaged over all directions, is 0.067 Å for Ni, 0.056 Å for W and 0.073 Å for O. On a superlattice under 10 Å across they may be off by 5% or more, since it has few of the long waves on which they rest.", "The zero-point energy is 73.2 meV per atom, and the vibrational free energy, with it, is 49 meV per atom at 298 K, −31 at 600 K and −191 at 1000 K. At 298 K the entropy is 17.7 and the heat capacity at constant volume 18.3 J/(K·mol of atoms), which is 73% of 3R. These leave out anharmonicity, thermal expansion and the spins' part.", "Along (ζ, 0, 0), ζ = 0: 0 (×3), 99, 151, 176, 184, 202, 217, 225, 229, 233, 263, 294, 305, 312, 328, 330, 333, 353, 372, 388, 424, 448, 473, 510, 512, 551, 573, 665, 670, 699, 771, 860, 866, 893; ζ = 1/4*: 52, 61, 96, 102, 143, 186, 192, 194, 205, 215, 229, 242, 266, 290, 302, 306, 310, 324, 325, 351, 375, 410, 421, 447, 467, 484, 517, 553, 589, 664, 681, 690, 759, 865, 866, 893; ζ = 1/2: 82, 92, 102, 145, 146, 176, 184, 198, 199, 216, 233, 239, 262, 283, 295, 298, 299, 307, 347, 353, 366, 420, 430, 442, 461, 462, 519, 554, 609, 664, 678, 688, 750, 863, 870, 893.", "Along (0, ζ, 0), ζ = 0: 0 (×3), 99, 151, 176, 184, 202, 217, 219, 229, 232, 263, 277, 294, 312, 312, 330, 347, 372, 388, 394, 424, 458, 463, 510, 549, 551, 551, 665, 699, 741, 752, 771, 893, 898; ζ = 1/4*: 31, 51, 82, 98, 148, 160, 196, 209, 218, 223, 227, 231, 260, 271, 301, 310, 322, 329, 330, 382, 384, 408, 422, 451, 461, 502, 540, 553, 555, 666, 704, 742, 752, 768, 890, 902; ζ = 1/2: 46, 81, 98, 126, 131, 165, 193, 206, 210, 212, 239, 248, 258, 260, 310, 311, 317, 321, 356, 358, 403, 404, 427, 446, 459, 492, 532, 554, 557, 667, 708, 743, 751, 765, 888, 904.", "Along (0, 0, ζ), ζ = 0: 0 (×3), 99, 151, 176, 187, 202, 217, 220, 225, 229, 275, 289, 294, 312, 330, 333, 353, 372, 388, 391, 424, 448, 459, 510, 512, 551, 665, 670, 674, 699, 771, 813, 860, 893; ζ = 1/4*: 55, 56, 102, 120, 147, 168, 171, 193, 213, 218, 242, 247, 267, 279, 281, 298, 325, 335, 362, 364, 388, 402, 417, 444, 461, 494, 521, 549, 663, 668, 679, 699, 784, 811, 862, 886; ζ = 1/2: 92 (×2), 124 (×2), 152 (×2), 197 (×2), 208 (×2), 249 (×2), 259 (×2), 277 (×2), 333 (×2), 363 (×2), 391 (×2), 431 (×2), 471 (×2), 538 (×2), 662 (×2), 692 (×2), 803 (×2), 872 (×2)."]}, "run_times": {"this_calculation": ["r²SCAN+U single point, 85 runs (spin-polarised): from 37 s (24 atoms, 64 k-points) to 7.4 min (48 atoms, 32 k-points) on 16 vCPUs, summing to 3.6 h.", "PBEsol+U single point (24 atoms, 36 k-points, spin-polarised): 15 s on 4 vCPUs (Intel Xeon).", "PBEsol+U single point (24 atoms, 150 k-points, spin-polarised): 20 s on 16 vCPUs (Intel Xeon).", "PBEsol+U relaxation (24 atoms, 36 k-points, spin-polarised, 6 steps): 61 s on 16 vCPUs (Intel Xeon).", "PBEsol+U single point with band energies, 2 runs (24 atoms, 150 k-points, spin-polarised): 34 s (bands at 93 k-points) and 53 s (bands at 55 k-points) on 16 vCPUs (Intel Xeon).", "PBEsol+U DFPT permittivity and Born charges with their ground state (24 atoms, 36 k-points, 144-point k-mesh for the field's response in a reduced basis, spin-polarised): 2.9 min on 16 vCPUs (AMD EPYC).", "phonopy, phonon spectrum and thermal properties from given force constants (12 atoms): 4 s on 4 vCPUs (AMD EPYC).", "phonopy, phonon dispersion from given force constants (12 atoms): 2 s on 4 vCPUs (AMD EPYC).", "Together these used 59 vCPU-hours."]}}